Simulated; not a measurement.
{"formula": "BaPt(AsO4)2", "space_group": "P-3", "property": "relaxed structure and formation energy", "method": {"name": "r²SCAN", "program": "dft", "known_error": "On oxides and halides in our tests, it missed measured formation enthalpies by 0.07 eV per atom and volumes by 1% on average. Its competing phases and elements may have used any of our builds. Put on one zero, their energies agreed within 0.13 meV per atom in nine of ten, but about one magnetic run in fifty ended in another state."}, "notes": ["A learned potential took the relaxation's first steps, and DFT finished it. No distortion of lower symmetry was looked for, except any that an order of spins or orbitals brings, so the crystal may be unstable against one.", "The values with spin–orbit coupling rest on a further run, with no atom moved. All the others leave it out.", "The hull is built from a list of measured and predicted phases of these elements, in the same method. Most of those were relaxed by a learned potential and then loosely by DFT, which in a few left the potential's cell as it was.", "In our tests the cohesive energies of 22 transition metals missed by 0.4 eV per atom on average, and a compound carries its elements' errors in proportion.", "A label such as O1 counts that element's sites, in the structure's order.", "The formation energy is relative to bcc Ba, fcc Pt, black As (not its usual form) and O₂ molecules.", "Our list of phases has no other structure of this formula, so none was compared.", "In our tests on compounds of Rh, Ir, Pd, Pt or Au with oxygen or a halogen, the gap in r²SCAN was typically 30 to 50% narrower than HSE06's, which may itself be too wide."], "structure": {"cell": {"a": 4.941, "c": 7.956}, "sites": [["Ba", "1a", 0, 0, 0], ["Pt", "1b", 0, 0, 0.5], ["As", "2d", "1/3", "2/3", 0.2858], ["O", "2d", "1/3", "2/3", 0.0766], ["O", "6g", 0.0133, 0.3212, 0.3432]], "relaxed_in": "r²SCAN", "before_relaxation": {"source": "a calculated one from the Alexandria database", "space_group": "P-3", "cell": {"a": 5.04, "c": 8.081}, "sites": [["Ba", "1a", 0, 0, 0], ["Pt", "1b", 0, 0, 0.5], ["As", "2d", "1/3", "2/3", 0.2873], ["O", "2d", "1/3", "2/3", 0.0773], ["O", "6g", 0.0132, 0.3181, 0.3426]]}}, "values": {"formation_energy_eV_per_atom": -1.567, "energy_above_hull_meV_per_atom": 26, "cohesive_energy_eV_per_atom": 4.58, "band_gap_eV": 2.87, "gap_is_direct": false, "least_direct_gap_eV": 2.91, "density_g_per_cm3": 6.02, "volume_Å3_per_atom": 14.02, "magnetic_order": "none", "formation_energy_with_spin_orbit_eV_per_atom": -1.575, "band_gap_with_spin_orbit_eV": 2.84, "least_direct_gap_with_spin_orbit_eV": 2.87, "dimensions_of_bonding": 3, "is_polar": false, "nearest_neighbours_Å": {"As–O": 1.66, "Pt–O": 1.99, "Ba–O": 2.92}, "neighbours": {"Ba": "12 O (6 at 2.92 and 6 at 3.14 Å)", "Pt": "6 O at 1.99 Å [PtO₆ octahedron, angles 85 to 95°]", "As": "4 O (1 at 1.66 and 3 at 1.71 Å) [AsO₄ tetrahedron, angles 105 to 113°]", "O1": "1 As at 1.66 Å and 3 Ba at 2.92 Å", "O2": "1 As at 1.71 Å, 1 Pt at 1.99 Å (As–O–Pt 127°) and 1 Ba at 3.14 Å"}, "shortest_distances_of_other_pairs_Å": {"Ba–Pt": 3.98}, "lowest_mixture_of_other_formulas": [{"formula": "BaAs2O6", "space_group": "P6_3/mcm", "share_of_atoms": 0.75, "formation_energy_eV_per_atom": -1.915, "structure_is_by_analogy": true}, {"formula": "PtO2", "space_group": "Pnnm", "share_of_atoms": 0.25, "formation_energy_eV_per_atom": -0.625, "structure_is_from": "the Materials Project"}], "energy_above_that_mixture_meV_per_atom": 26}, "notes_on_the_results": {"notes": ["Through its 12 O, Ba shares faces with 2 Pt, and edges with 6 Ba and 6 As. Through its 6 O, Pt shares faces with 2 Ba, and corners with 6 As. Through its 4 O, As shares edges with 3 Ba, and corners with 3 Pt.", "No moments survive from a start with parallel spins.", "The band gap is indirect, from a point near k = (0.47, −0.37, 0.46) to a point near k = (0.21, 0.15, 0.41). At their nearest, the two edges' k-points lie 0.24 Å⁻¹ apart. The least direct gap lies at a point near k = (0.23, 0.16, 0.45). Here k is in the reciprocal axes of the conventional cell."]}, "run_times": {"relaxation_and_ground_state": ["The learned potential PET-MAD, first guess at the structure, which DFT may not use (12 atoms): 16 s on 4 vCPUs (AMD EPYC).", "r²SCAN single point, 3 runs (12 atoms): from 5 s (48 k-points) to 16 s (288 k-points) on 4 vCPUs (AMD EPYC), summing to 31 s.", "r²SCAN relaxation (12 atoms, 75 k-points, 5 steps): 12 s on 4 vCPUs (AMD EPYC).", "r²SCAN single point with band energies, 3 runs (12 atoms, 75 k-points): from 11 s (bands at 30 k-points) to 17 s (bands at 89 k-points) on 4 vCPUs (AMD EPYC), summing to 40 s.", "r²SCAN+SOC single point with band energies (12 atoms, 48 k-points, bands at 13 k-points): 9 s on 16 vCPUs (AMD EPYC).", "Together these used 9.0 vCPU-minutes."]}}